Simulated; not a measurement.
{"formula": "Na2TiO3", "space_group": "C2/c", "property": "Seebeck coefficient against doping and temperature", "of": {"carriers": "electrons"}, "method": {"name": "Boltzmann equation at a constant relaxation time, on r²SCAN's bands with spin–orbit coupling", "program": "The DFT code and BoltzTraP2 26.3.1", "known_error": "In our only tests with gaps over 1 eV in r²SCAN, on three oxides and TiCoSb, whose gaps reach 2.2 eV, it fell short of all 14 measured coefficients, typically by a third."}, "notes": ["BoltzTraP2 interpolated the bands from 194 k-points that symmetry leaves distinct, and misses further points near the edges by about 1 meV.", "Each mass is that of one parabolic band with as many electrons and the same conductivity or Seebeck coefficient.", "The values without an axis are for grains of all orientations side by side. In so low a symmetry the axes are the conductivity's principal ones, which are found anew at each doping and temperature.", "While one sign of carrier conducts, the coefficient depends on how the relaxation time changes with energy, and not on its length. The second set of values has scattering in proportion to the density of states, which in doped crystals missed measurements by more, nearly always falling short, and sometimes had the wrong sign.", "Doping only moves the Fermi level in the static crystal's bands, which is crude at 10²¹ per cm³. Phonon drag and polarons are left out, and whether the crystal can be so doped or so heated isn't calculated.", "The remaining notes are on the crystal's structure and ground state.", "In a wide-gap oxide of Ti, V, Nb, Ta, Mo or W, the gap in r²SCAN is typically 0 to 15% below the measured edge of absorption, by our tests."], "caution": "Some of these results are doubtful; see the notes after them.", "values": {"net_doping_per_cm3": [1e+18, 1e+19, 1e+20, 1e+21], "seebeck_coefficient_microvolt_per_K": {"300 K": [-671, -473, -279, -114], "600 K": [-764, -566, -368, -178], "900 K": [-802, -604, -406, -209]}, "seebeck_coefficient_with_scattering_by_density_of_states_microvolt_per_K": {"300 K": [-600, -402, -209, -44], "600 K": [-703, -505, -308, -125], "900 K": [-761, -563, -365, -175]}, "seebeck_coefficient_by_axis_microvolt_per_K": {"best conducting": {"300 K": [-676, -478, -284, -125], "600 K": [-779, -580, -383, -195], "900 K": [-819, -620, -422, -226]}, "second": {"300 K": [-672, -474, -280, -109], "600 K": [-753, -555, -357, -164], "900 K": [-785, -587, -388, -189]}, "third": {"300 K": [-660, -462, -268, -95], "600 K": [-739, -541, -343, -149], "900 K": [-772, -574, -375, -176]}}, "conductivity_over_relaxation_time_1e18_per_ohm_m_s": {"300 K": [0.009, 0.09, 0.87, 6.7], "600 K": [0.0055, 0.054, 0.54, 4.6], "900 K": [0.0039, 0.039, 0.38, 3.5]}, "conductivity_over_relaxation_time_by_axis_1e18_per_ohm_m_s": {"best conducting": {"300 K": [0.013, 0.13, 1.3, 10], "600 K": [0.0087, 0.087, 0.86, 7.7], "900 K": [0.0067, 0.067, 0.67, 6.2]}, "second": {"300 K": [0.0074, 0.074, 0.72, 5.5], "600 K": [0.0043, 0.043, 0.42, 3.5], "900 K": [0.0029, 0.029, 0.28, 2.5]}, "third": {"300 K": [0.0064, 0.064, 0.61, 4.4], "600 K": [0.0033, 0.033, 0.33, 2.6], "900 K": [0.0021, 0.021, 0.21, 1.8]}}, "fermi_level_above_the_conduction_band_bottom_eV": {"300 K": [-0.14, -0.08, -0.02, 0.06], "600 K": [-0.35, -0.23, -0.11, 0.02], "900 K": [-0.58, -0.4, -0.22, -0.04]}, "conductivity_mass_in_electron_masses": {"300 K": [3.1, 3.1, 3.2, 4.2], "600 K": [5.2, 5.2, 5.3, 6.1], "900 K": [7.2, 7.3, 7.3, 8.1]}, "seebeck_mass_in_electron_masses": {"300 K": [4.0, 4.0, 4.0, 4.2], "600 K": [4.1, 4.1, 4.1, 4.0], "900 K": [3.6, 3.6, 3.6, 3.5]}, "highest_power_factor_over_relaxation_time_1e10_W_per_m_K2_s": {"300 K": 9.5, "600 K": 15, "900 K": 15}, "doping_at_that_power_factor_per_cm3": {"300 K": 5e+20, "600 K": 9e+20, "900 K": 1e+21}, "seebeck_coefficient_at_that_power_factor_microvolt_per_K": {"300 K": -160, "600 K": -184, "900 K": -209}, "gap_of_these_bands_eV": 4.15}, "structure": {"cell": {"a": 9.891, "b": 6.445, "c": 5.531, "beta": 115.64}, "sites": [["Na", "8f", 0.1651, 0.0828, 0.0637], ["Ti", "4e", 0, 0.4161, 0.25], ["O", "4e", 0, 0.1415, 0.25], ["O", "8f", 0.1364, 0.4483, 0.065]], "relaxed_in": "r²SCAN", "starting_structure": "a calculated one from the Materials Cloud three-dimensional crystals database, as copied in the data set Massive Atomic Diversity"}, "ground_state": {"method": "r²SCAN", "program": "dft", "energy_above_hull_meV_per_atom": 0, "magnetic_order": "none"}, "notes_on_the_results": {"notes": ["The bands have a gap of 4.15 eV, against a gap of 4.15 eV without spin–orbit coupling.", "Within 0.3 eV of their bottom, the conduction bands have minima at a point near k = (0.47, 0, −0.24) (2 valleys). Here k is in the reciprocal axes of the conventional cell. Valleys with a barrier of under 15 meV between them count as one.", "The highest power factor is sought among the dopings of 10¹⁷ to 10²¹ per cm³ that give the coefficient the carriers' own sign, and leave the Fermi level within 0.5 eV of the gap. At 900 K it is still rising at one of those limits."]}, "run_times": {"this_property": ["r²SCAN+SOC single point with band energies, 2 runs (12 atoms, 60 k-points): 15 s (bands at 76 k-points) and 22 s (bands at 158 k-points) on 16 vCPUs (AMD EPYC).", "BoltzTraP2, band interpolation and Boltzmann transport (12 atoms, 12 bands, 194 irreducible k-points): 6 s on 4 vCPUs (Intel Xeon).", "BoltzTraP2, band interpolation and search for valleys (12 atoms, 12 bands, 194 irreducible k-points): 2 s on 4 vCPUs (Intel Xeon).", "Together these used 10 vCPU-minutes."]}}